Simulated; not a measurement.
{"formula": "Li2CaHgCl6", "space_group": "R3", "property": "relaxed structure and formation energy", "method": {"name": "r²SCAN", "program": "dft", "known_error": "On oxides and halides in our tests, it missed measured formation enthalpies by 0.07 eV per atom and volumes by 1% on average. Its competing phases and elements may have used any of our builds. Put on one zero, their energies agreed within 0.13 meV per atom in nine of ten, but about one magnetic run in fifty ended in another state."}, "notes": ["A learned potential took the relaxation's first steps, and DFT finished it. No distortion of lower symmetry was looked for, except any that an order of spins or orbitals brings, so the crystal may be unstable against one.", "The values with spin–orbit coupling rest on a further run, with no atom moved. All the others leave it out.", "The hull is built from a list of measured and predicted phases of these elements, in the same method. Most of those were relaxed by a learned potential and then loosely by DFT, which in a few left the potential's cell as it was.", "A label such as Li1 counts that element's sites, in the structure's order.", "The formation energy is relative to bcc Li, fcc Ca, solid Hg and Cl₂ molecules.", "Our list of phases has no other structure of this formula, so none was compared.", "The gap of a halide in r²SCAN is typically 25 to 35% too narrow, by our tests."], "values": {"formation_energy_eV_per_atom": -1.856, "energy_above_hull_meV_per_atom": 33, "cohesive_energy_eV_per_atom": 3.21, "band_gap_eV": 3.32, "gap_is_direct": false, "least_direct_gap_eV": 3.39, "density_g_per_cm3": 3.41, "volume_Å3_per_atom": 22.75, "magnetic_order": "none", "formation_energy_with_spin_orbit_eV_per_atom": -1.853, "band_gap_with_spin_orbit_eV": 3.3, "least_direct_gap_with_spin_orbit_eV": 3.36, "dimensions_of_bonding": 3, "is_polar": true, "nearest_neighbours_Å": {"Li–Cl": 2.47, "Hg–Cl": 2.61, "Ca–Cl": 2.7}, "neighbours": {"Li1": "6 Cl (3 at 2.56 and 3 at 2.63 Å) [LiCl₆ octahedron, angles 84 to 94°]", "Li2": "6 Cl (3 at 2.47 and 3 at 2.75 Å) [LiCl₆ octahedron, uneven bonds, angles 82 to 100°]", "Ca": "6 Cl (3 at 2.70 and 3 at 2.78 Å) [CaCl₆ octahedron, angles 81 to 103°]", "Hg": "6 Cl (3 at 2.61 and 3 at 2.80 Å) [HgCl₆ octahedron, angles 78 to 105°]", "Cl1": "2 Li at 2.56 and 2.75 Å, 1 Hg at 2.61 Å and 1 Ca at 2.78 Å", "Cl2": "2 Li at 2.47 and 2.63 Å, 1 Ca at 2.70 Å and 1 Hg at 2.80 Å"}, "shortest_distances_of_other_pairs_Å": {"Li–Hg": 3.58, "Li–Ca": 3.65}, "lowest_mixture_of_other_formulas": [{"formula": "LiCl", "space_group": "Fm-3m", "share_of_atoms": 0.4, "formation_energy_eV_per_atom": -2.071, "structure_is_from": "the Materials Project"}, {"formula": "CaCl2", "space_group": "Pbcn", "share_of_atoms": 0.3, "formation_energy_eV_per_atom": -2.74, "structure_is_from": "the Materials Project"}, {"formula": "HgCl2", "space_group": "Pnma", "share_of_atoms": 0.3, "formation_energy_eV_per_atom": -0.796, "structure_is_from": "the Materials Project"}], "energy_above_that_mixture_meV_per_atom": 33}, "structure": {"cell": {"a": 6.623, "c": 17.97}, "sites": [["Li", "3a", 0, 0, 0], ["Li", "3a", 0, 0, 0.4904], ["Ca", "3a", 0, 0, 0.6937], ["Hg", "3a", 0, 0, 0.199], ["Cl", "9b", 0.0091, 0.365, 0.2577], ["Cl", "9b", 0.0133, 0.6399, 0.7589]], "relaxed_in": "r²SCAN", "before_relaxation": {"source": "a calculated one from the Alexandria database", "space_group": "R3", "cell": {"a": 6.685, "c": 18.176}, "sites": [["Li", "3a", 0, 0, 0], ["Li", "3a", 0, 0, 0.4897], ["Ca", "3a", 0, 0, 0.693], ["Hg", "3a", 0, 0, 0.1981], ["Cl", "9b", 0.0107, 0.3662, 0.2571], ["Cl", "9b", 0.0137, 0.6408, 0.7578]]}}, "notes_on_the_results": {"notes": ["Through its 6 Cl, Li1 shares a face with 1 Hg, edges with 3 Ca, and corners with 6 Li (Li–Cl–Li 138°) and 3 Hg. Through its 6 Cl, Li2 shares a face with 1 Ca, edges with 3 Hg, and corners with 6 Li (Li–Cl–Li 138°) and 3 Ca. Through its 6 Cl, Ca shares a face with 1 Li, edges with 3 Li, and corners with 3 Li and 6 Hg. Through its 6 Cl, Hg shares a face with 1 Li, edges with 3 Li, and corners with 3 Li and 6 Ca.", "No moments survive from a start with parallel spins.", "The band gap is indirect, from a point near k = (0, 0, 0.65) to Γ. At their nearest, the two edges' k-points lie 0.23 Å⁻¹ apart. The least direct gap lies at a point near k = (0, 0, 0.2). Here k is in the reciprocal axes of the conventional cell."]}, "run_times": {"relaxation_and_ground_state": ["The learned potential PET-MAD, first guess at the structure, which DFT may not use (10 atoms): 12 s on 4 vCPUs (AMD EPYC).", "r²SCAN single point, 2 runs (10 atoms): 14 s (3×3×3 k-mesh) and 24 s (50 k-points, spin-polarised) on 4 vCPUs (Intel Xeon).", "r²SCAN relaxation, 2 runs (10 atoms, 50 k-points): 18 s (2 steps) and 28 s (6 steps) on 4 vCPUs (Intel Xeon).", "r²SCAN relaxation (10 atoms, 6×6×6 k-mesh, 2 steps): 14 s on 16 vCPUs (Intel Xeon).", "r²SCAN single point with band energies, 3 runs (10 atoms, 50 k-points): from 18 s (bands at 7 k-points) to 49 s (bands at 64 k-points) on 4 vCPUs (Intel Xeon), summing to 86 s.", "r²SCAN+SOC single point with band energies (10 atoms, 3×3×3 k-mesh, bands at 11 k-points): 9 s on 16 vCPUs (Intel Xeon).", "Together these used 18 vCPU-minutes."]}}